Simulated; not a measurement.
{"series": "Ions by the loss of Me from AuMeₙ, in the gas", "what_changes": "the number of Me ligands, n", "about": "These values are gathered from the members' own records, and the series may have further members that aren't given here. A pair of members is compared in the methods that have both. The methods disagree on it if two put it in opposite orders, each by more than any stated margin, and it's otherwise too close to tell if one is within that margin. Signs are counted likewise. A percentage is null where the mean size is within the margin. Agreement between methods doesn't show that they're right.", "quantities": [{"quantity": "the threshold at 0 K of dissociative attachment, with the electron on what is lost, in eV", "methods_and_checks": ["A threshold is the least energy that an electron has to bring for the parts at rest, with no barrier or resonance calculated, and a negative one means that the step gives out energy. Single points in PySCF, in a triple-zeta basis with diffuse functions (quadruple zeta for CCSD(T)), on ωB97X-D3(BJ) structures, with a shared spin–orbit shift and, unless the value is vertical, zero-point energy. A member may never have been made. Each ion has the lowest form that any start reached. Other isomers weren't searched for, and may lie lower. Thresholds of attachment aren't checked against measurements."], "members": [{"member": "e⁻ + AuMe → Au + CH3⁻", "ωB97M-V": 2.46, "PBE0-D3(BJ)": 2.64, "r²SCAN-D4": 2.84, "B2GP-PLYP-D3(BJ)": 2.68, "CCSD(T)": 2.62}, {"member": "e⁻ + AuMe2 → AuMe + CH3⁻", "ωB97M-V": 1.03, "PBE0-D3(BJ)": 1.2, "r²SCAN-D4": 1.28, "B2GP-PLYP-D3(BJ)": 1.09, "CCSD(T)": 0.93}, {"member": "e⁻ + AuMe3 → AuMe2 + CH3⁻", "ωB97M-V": 1.7, "PBE0-D3(BJ)": 1.76, "r²SCAN-D4": 1.69, "B2GP-PLYP-D3(BJ)": 1.75, "CCSD(T)": 1.73}], "agreement": {"margin": 0.05, "all methods": {"on_each_member's_sign": {"agree": 3, "disagree": 0}, "on_each_pair's_order": {"agree": 3, "disagree": 0}}, "PBE0-D3(BJ) against ωB97M-V": {"on_each_member's_sign": {"agree": 3, "disagree": 0}, "on_each_pair's_order": {"agree": 3, "disagree": 0}, "mean_difference": 0.137, "mean_absolute_difference_as_percent_of_the_mean_size": 7.9, "mean_absolute_difference_in_changes_between_members_as_percent_of_their_mean_size": 8.4}, "r²SCAN-D4 against ωB97M-V": {"on_each_member's_sign": {"agree": 3, "disagree": 0}, "on_each_pair's_order": {"agree": 3, "disagree": 0}, "mean_difference": 0.207, "mean_absolute_difference_as_percent_of_the_mean_size": 12.3, "mean_absolute_difference_in_changes_between_members_as_percent_of_their_mean_size": 27.3}, "B2GP-PLYP-D3(BJ) against ωB97M-V": {"on_each_member's_sign": {"agree": 3, "disagree": 0}, "on_each_pair's_order": {"agree": 3, "disagree": 0}, "mean_difference": 0.11, "mean_absolute_difference_as_percent_of_the_mean_size": 6.4, "mean_absolute_difference_in_changes_between_members_as_percent_of_their_mean_size": 11.9}, "CCSD(T) against ωB97M-V": {"on_each_member's_sign": {"agree": 3, "disagree": 0}, "on_each_pair's_order": {"agree": 3, "disagree": 0}, "mean_difference": 0.03, "mean_absolute_difference_as_percent_of_the_mean_size": 5.6, "mean_absolute_difference_in_changes_between_members_as_percent_of_their_mean_size": 18.2}}}, {"quantity": "the threshold at 0 K of dissociative ionisation, in eV", "methods_and_checks": ["A threshold is the least energy that an electron has to bring for the parts at rest, with no barrier or resonance calculated, and a negative one means that the step gives out energy. Single points in PySCF, in a triple-zeta basis with diffuse functions (quadruple zeta for CCSD(T)), on ωB97X-D3(BJ) structures, with a shared spin–orbit shift and, unless the value is vertical, zero-point energy. A member may never have been made. Each ion has the lowest form that any start reached. Other isomers weren't searched for, and may lie lower. The check that follows covers only the members that are marked as within it. On 16 measured thresholds of dissociative ionisation (of halomethanes, three hydrides and three carbonyls), ωB97M-V is off by a mean of 0.25 eV (2.1%), which passes the limit of 3% that was set beforehand, as do its trends."], "members": [{"member": "e⁻ + AuMe → Au⁺ + CH3 + 2 e⁻", "note": "ωB97M-V is 0.41 eV from CCSD(T) for this value, so the main value is unsure.", "ωB97M-V": 11.41, "PBE0-D3(BJ)": 11.85, "r²SCAN-D4": 12.3, "B2GP-PLYP-D3(BJ)": 11.87, "CCSD(T)": 11.83}, {"member": "e⁻ + AuMe2 → AuMe⁺ + CH3 + 2 e⁻", "ωB97M-V": 10.28, "PBE0-D3(BJ)": 10.45, "r²SCAN-D4": 10.61, "B2GP-PLYP-D3(BJ)": 10.51, "CCSD(T)": 10.46}, {"member": "e⁻ + AuMe3 → AuMe2⁺ + CH3 + 2 e⁻", "ωB97M-V": 9.14, "PBE0-D3(BJ)": 9.09, "r²SCAN-D4": 9.01, "B2GP-PLYP-D3(BJ)": 9.03, "CCSD(T)": 9.12}], "agreement": {"margin": 0.05, "all methods": {"on_each_member's_sign": {"agree": 3, "disagree": 0}, "on_each_pair's_order": {"agree": 3, "disagree": 0}}, "PBE0-D3(BJ) against ωB97M-V": {"on_each_member's_sign": {"agree": 3, "disagree": 0}, "on_each_pair's_order": {"agree": 3, "disagree": 0}, "mean_difference": 0.187, "mean_absolute_difference_as_percent_of_the_mean_size": 2.1, "mean_absolute_difference_in_changes_between_members_as_percent_of_their_mean_size": 21.6}, "r²SCAN-D4 against ωB97M-V": {"on_each_member's_sign": {"agree": 3, "disagree": 0}, "on_each_pair's_order": {"agree": 3, "disagree": 0}, "mean_difference": 0.363, "mean_absolute_difference_as_percent_of_the_mean_size": 4.4, "mean_absolute_difference_in_changes_between_members_as_percent_of_their_mean_size": 44.9}, "B2GP-PLYP-D3(BJ) against ωB97M-V": {"on_each_member's_sign": {"agree": 3, "disagree": 0}, "on_each_pair's_order": {"agree": 3, "disagree": 0}, "mean_difference": 0.193, "mean_absolute_difference_as_percent_of_the_mean_size": 2.6, "mean_absolute_difference_in_changes_between_members_as_percent_of_their_mean_size": 25.1}, "CCSD(T) against ωB97M-V": {"on_each_member's_sign": {"agree": 3, "disagree": 0}, "on_each_pair's_order": {"agree": 3, "disagree": 0}, "mean_difference": 0.193, "mean_absolute_difference_as_percent_of_the_mean_size": 2.0, "mean_absolute_difference_in_changes_between_members_as_percent_of_their_mean_size": 19.4}}}, {"quantity": "the threshold at 0 K of dissociative attachment, with the electron on what remains, in eV", "methods_and_checks": ["A threshold is the least energy that an electron has to bring for the parts at rest, with no barrier or resonance calculated, and a negative one means that the step gives out energy. Single points in PySCF, in a triple-zeta basis with diffuse functions (quadruple zeta for CCSD(T)), on ωB97X-D3(BJ) structures, with a shared spin–orbit shift and, unless the value is vertical, zero-point energy. A member may never have been made. Each ion has the lowest form that any start reached. Other isomers weren't searched for, and may lie lower. Thresholds of attachment aren't checked against measurements."], "members": [{"member": "e⁻ + AuMe → Au⁻ + CH3", "ωB97M-V": 0.64, "PBE0-D3(BJ)": 0.51, "r²SCAN-D4": 0.44, "B2GP-PLYP-D3(BJ)": 0.49, "CCSD(T)": 0.39}, {"member": "e⁻ + AuMe2 → AuMe⁻ + CH3", "ωB97M-V": 0.52, "PBE0-D3(BJ)": 0.51, "r²SCAN-D4": 0.48, "B2GP-PLYP-D3(BJ)": 0.49, "CCSD(T)": 0.38}, {"member": "e⁻ + AuMe3 → AuMe2⁻ + CH3", "ωB97M-V": -0.97, "PBE0-D3(BJ)": -0.87, "r²SCAN-D4": -0.87, "B2GP-PLYP-D3(BJ)": -0.95, "CCSD(T)": -1.01}], "agreement": {"margin": 0.05, "all methods": {"on_each_member's_sign": {"agree": 3, "disagree": 0}, "on_each_pair's_order": {"agree": 2, "disagree": 0, "too_close_to_tell": 1}}, "PBE0-D3(BJ) against ωB97M-V": {"on_each_member's_sign": {"agree": 3, "disagree": 0}, "on_each_pair's_order": {"agree": 2, "disagree": 0, "too_close_to_tell": 1}, "mean_difference": -0.0133, "mean_absolute_difference_as_percent_of_the_mean_size": 11.3, "mean_absolute_difference_in_changes_between_members_as_percent_of_their_mean_size": 14.3}, "r²SCAN-D4 against ωB97M-V": {"on_each_member's_sign": {"agree": 3, "disagree": 0}, "on_each_pair's_order": {"agree": 2, "disagree": 0, "too_close_to_tell": 1}, "mean_difference": -0.0467, "mean_absolute_difference_as_percent_of_the_mean_size": 16.0, "mean_absolute_difference_in_changes_between_members_as_percent_of_their_mean_size": 18.6}, "B2GP-PLYP-D3(BJ) against ωB97M-V": {"on_each_member's_sign": {"agree": 3, "disagree": 0}, "on_each_pair's_order": {"agree": 2, "disagree": 0, "too_close_to_tell": 1}, "mean_difference": -0.0533, "mean_absolute_difference_as_percent_of_the_mean_size": 9.4, "mean_absolute_difference_in_changes_between_members_as_percent_of_their_mean_size": 10.6}, "CCSD(T) against ωB97M-V": {"on_each_member's_sign": {"agree": 3, "disagree": 0}, "on_each_pair's_order": {"agree": 2, "disagree": 0, "too_close_to_tell": 1}, "mean_difference": -0.143, "mean_absolute_difference_as_percent_of_the_mean_size": 20.2, "mean_absolute_difference_in_changes_between_members_as_percent_of_their_mean_size": 13.0}}}]}